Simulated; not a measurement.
{"subject": "A step of wet etching: the Si–Si bond of SiF₂–Si on an edge of a ten-atom cage cut from silicon and capped with H, as on a (100) face, attacked in water by water, helped by NH₃, with 3 further water molecules", "context": "The cluster is a free molecule that stands for one site of silicon, with no lattice to hold it. The etchant is met in ammonia and the SC-1 clean. Clusters and etchants are crossed systematically, so this needn't be a workable etch, and one step's rate isn't a film's etch rate.", "cluster_smiles": "F[Si:1]1(F)[SiH]2[SiH2][SiH]3[SiH2][SiH]([SiH2]2)[SiH2][SiH:2]1[SiH2]3", "etchant_smiles": "[OH2:3].N", "numbered_atoms": "1 is the centre, 2 leaves it, and 3 or an atom like it attacks. Protons on N, O, S and halogens are free to move, so the names are of the starting forms.", "total_charge": 0, "method": {"search": "A learned potential (OrbMol-v2), with a correction for the solvent that we fitted to DFT, searched at random for the complexes, intermediates and saddles, with protons passing directly or by way of the other molecules. It kept only paths on which the named etchant breaks the named bond, though a water may bind the centre too, and which leave the cluster's other bonds whole. So an attack by another of the molecules, on another bond or on a capping group may be faster. Most of that search ran on a quicker network that we taught to copy the potential, which then refined the lowest. All structures are closed shells, so no path by way of radicals, or of the solid's own electrons and holes, was searched.", "structures_and_vibrations": "B3LYP-D4 in PySCF, in a C-PCM continuum of water with SMD's radii (but at least 2 Å for metals), then converged the lowest candidates, followed each saddle downhill to both its ends by relaxations in short steps, and gave the vibrations, by differences of its forces. Its basis is def2-SVP on H to F, and def2-TZVP on heavier atoms without the main groups' f functions, with diffuse functions on N, chalcogens and halogens. Every structure, vibration and energy here is from DFT or beyond. ", "energies": "Final energies are single points by PySCF, in the def2-TZVPD basis with density fitting, in SMD's continuum of water at 25 °C, with SMD18's radii for Br and I and at least 2 Å for each metal. Elements past Kr have def2's scalar-relativistic core potentials, and there is no other relativity, no spin–orbit coupling and no counterpoise correction. The second continuum is C-PCM, with 1.2 times the van der Waals radii (1.32 Å for H, and at least 2.4 Å for metals) and no surface tensions. The values in a vacuum are on the same structures. There most ions with two or more negative charges don't bind their last electrons, which only the basis holds in. CCSD(T) is a composite estimate of its basis limit in a vacuum, with ωB97M-V's solvation energy added: Hartree–Fock in quadruple zeta, MP2's correlation extrapolated from triple and quadruple zeta (both by PySCF), and Psi4's DLPNO-CCSD(T) less its local MP2 in triple zeta, with its normal cut-offs, but for a tight one on pairs and looser ones on triples. The bases are jun-cc-pV(n+d)Z for H, B to F and Al to Cl, cc-pwCVnZ for the d block, and aug-cc-pwCVnZ less its highest diffuse shell for the heavier p block, with core potentials from Cu on. The d block's outer cores and the heavier p block's d shells are correlated, and other cores are frozen. On 14 small reactions of ours, the local approximation was 0.014 eV (0.6% of their mean size) from canonical CCSD(T) on average, and at most 0.04 eV (3%), and bound every complex a little too weakly.", "charges_and_bond_orders": "Charges, Wiberg's bond orders (both in intrinsic atomic orbitals) and frontier levels are ωB97M-V's in SMD. Atoms are numbered by their lines in that point's own structure, and angles are in degrees.", "free_energies": "A free energy adds to each method's energy the zero-point and thermal terms of a rigid rotor and harmonic oscillator, with Grimme's free-rotor entropy for soft modes, at 1 mol/L. Each state is the lowest arrangement that was found for it, with no symmetry number or entropy of conformers, so values are for one bond. Changes of conformer and of hydrogen bonds, the moves of protons away from an intermediate's centre or within the reactants' and products' complexes, and a metal's uptake of water are all taken to be fast.", "barriers_and_rates": "The barrier is the largest rise in free energy along the path, from the separate reactants, their complex, or any intermediate that is reached before that rise's top. B3LYP-D4, with estimated thermal terms, judges which minima off the path are so reached. But where such a minimum seemed deep enough to raise the barrier, and its way in lay within about 30 kJ/mol of that top, ωB97M-V at 25 °C settles it for all methods. Every method's barrier is along the path that is lowest by ωB97M-V, which needn't be its own lowest. Rates are Eyring's, with no tunnelling or recrossing. The continuum is that of pure water at 25 °C at every temperature, which is a rough stand-in for a hot or concentrated bath, and its own entropy is counted in the energy. Bringing molecules together costs a gas's entropy here, so a barrier from the separate reactants probably grows too fast with temperature, by roughly 15 kJ/mol in 100 K, and these rates give no reliable activation energy."}, "known_errors": "These calculations missed their check against measurements, in every method. On 31 measured rates of molecules in water, ωB97M-V's barriers are 13 kJ/mol (17%) off on average, which is over a hundredfold in rate. It orders 49 of 53 clearly different pairs of molecules' rates rightly, but its differences are about as far off as the measured ones are large. Against 19 etch rates of Si, Ge and their compounds, each taken as one site's barrier, it's 27 kJ/mol (30%) off, and orders only 16 of 21 clear pairs rightly, so it doesn't predict selectivities. Its 22 activation energies are 30 kJ/mol (51%) too low on average. No molecule tested an oxidation, fluoride's attack on Si, or any bond of Si or Ge but Si–O, and nothing tested HfO₂, ZrO₂, a low-k film or any III–V compound but AlN. For Si–Si and Si–H bonds, ωB97M-V's barriers are 4 kJ/mol (5%) off on average against five etch rates of silicon, in baths with no oxidant. Water's own path also runs in such a bath, so a barrier above water's doesn't mean that this etchant slows the step. In our own tests, three new searches in place of the one, with an earlier and less thorough way of following them up, moved 102 barriers by 4 kJ/mol (6%) on average, 13 of them by over 10, and by at most 26. Converging and vibrating the structures again in a triple-zeta basis on every atom moved 21 smaller cases' barriers by 1.2 kJ/mol (1.4%) on average, and by at most 4. The forces leave out the grid's response. Adding it, on a finer grid, moved 34 structures' free energies by 0.3 kJ/mol on average (0.4% of a typical barrier), and by at most 3.", "separate_reactants": {"about": "The zero of every level is the cluster alone at 1 mol/L, and the etchant together with its waters at 1 mol/L, each in the continuum.", "cluster": {"centre": "Si2", "centre's_charge": 1.21, "centre's_neighbours": [{"atoms": "Si2–Si11", "group": "SiH(Si)(Si), which leaves", "length_ang": 2.346, "bond_order": 0.93, "charge": -0.04}, {"atoms": "Si2–F1", "group": "F", "length_ang": 1.63, "bond_order": 0.63, "charge": -0.58, "hydrogen_bonds_accepted": 0, "angle_from_the_leaving_atom": 110}, {"atoms": "Si2–F3", "group": "F", "length_ang": 1.63, "bond_order": 0.63, "charge": -0.58, "hydrogen_bonds_accepted": 0, "angle_from_the_leaving_atom": 110}, {"atoms": "Si2–Si4", "group": "SiH(Si)(Si)", "length_ang": 2.348, "bond_order": 0.93, "charge": -0.04, "angle_from_the_leaving_atom": 115}], "highest_filled_eV": -9.272, "lowest_empty_eV": 0.209}, "etchant_with_its_waters": {"molecules": "NH₃ + 4 H₂O", "highest_filled_eV": -10.638, "imaginary_modes_counted_as_real_per_cm": ["34i"]}}, "mechanism": "associative: the centre takes a new group, and the bond breaks afterwards", "lowest_path_found": [{"point": "the reactants' complex", "molecules": "Si₁₀H₁₄F₂ + NH₃ + 4 H₂O", "free_energy_at_25_C_kJ_per_mol": {"ωB97M-V": 29.0, "PBE0-D3(BJ)": 38.0, "r²SCAN-D4": 31.8, "LC-ωPBE-D3(BJ)": 31.9, "ωB97M-V in C-PCM": 32.3}, "energy_without_thermal_terms_by_ωB97M-V_kJ_per_mol": -38.8, "centre": "Si2", "centre's_charge": 1.19, "centre's_neighbours": [{"atoms": "Si2–Si11", "group": "SiH(Si)(Si), which leaves", "length_ang": 2.348, "bond_order": 0.93, "charge": -0.02}, {"atoms": "Si2–F1", "group": "F", "length_ang": 1.628, "bond_order": 0.63, "charge": -0.57, "hydrogen_bonds_accepted": 0, "angle_from_the_leaving_atom": 116}, {"atoms": "Si2–F3", "group": "F", "length_ang": 1.653, "bond_order": 0.58, "charge": -0.6, "hydrogen_bonds_accepted": 0, "angle_from_the_leaving_atom": 103}, {"atoms": "Si2–Si4", "group": "SiH(Si)(Si)", "length_ang": 2.349, "bond_order": 0.93, "charge": -0.02, "angle_from_the_leaving_atom": 115}]}, {"point": "saddle 1", "what": "Between the two ends of its descents, Si2–O16 forms.", "unstable_mode_per_cm": "124i", "that_mode_mostly_changes": ["Si2–O16"], "free_energy_at_25_C_kJ_per_mol": {"ωB97M-V": 29.2, "PBE0-D3(BJ)": 37.6, "r²SCAN-D4": 32.0, "LC-ωPBE-D3(BJ)": 30.9, "ωB97M-V in C-PCM": 33.9}, "energy_without_thermal_terms_by_ωB97M-V_kJ_per_mol": -40.3, "centre": "Si2", "centre's_charge": 1.18, "centre's_neighbours": [{"atoms": "Si2–Si11", "group": "SiH(Si)(Si), which leaves", "length_ang": 2.346, "bond_order": 0.92, "charge": -0.02}, {"atoms": "Si2–F1", "group": "F", "length_ang": 1.681, "bond_order": 0.53, "charge": -0.62, "hydrogen_bonds_accepted": 0, "angle_from_the_leaving_atom": 98}, {"atoms": "Si2–F3", "group": "F", "length_ang": 1.638, "bond_order": 0.62, "charge": -0.58, "hydrogen_bonds_accepted": 0, "angle_from_the_leaving_atom": 120}, {"atoms": "Si2–Si4", "group": "SiH(Si)(Si)", "length_ang": 2.346, "bond_order": 0.92, "charge": -0.02, "angle_from_the_leaving_atom": 116}, {"atoms": "Si2–O16", "group": "OH₂", "length_ang": 2.335, "bond_order": 0.22, "charge": -0.74, "hydrogen_bonds_accepted": 1, "angle_from_the_leaving_atom": 86}]}, {"point": "intermediate 1", "what": "an adduct", "molecules": "Si₁₀H₁₆OF₂ + NH₃ + 3 H₂O", "free_energy_at_25_C_kJ_per_mol": {"ωB97M-V": 14.8, "PBE0-D3(BJ)": 20.4, "r²SCAN-D4": 13.7, "LC-ωPBE-D3(BJ)": 11.3, "ωB97M-V in C-PCM": 19.3}, "energy_without_thermal_terms_by_ωB97M-V_kJ_per_mol": -50.5, "centre": "Si2", "centre's_charge": 1.18, "centre's_neighbours": [{"atoms": "Si2–Si11", "group": "SiH(Si)(Si), which leaves", "length_ang": 2.353, "bond_order": 0.91, "charge": -0.02}, {"atoms": "Si2–F1", "group": "F", "length_ang": 1.66, "bond_order": 0.59, "charge": -0.59, "hydrogen_bonds_accepted": 0, "angle_from_the_leaving_atom": 120}, {"atoms": "Si2–F3", "group": "F", "length_ang": 1.764, "bond_order": 0.44, "charge": -0.62, "hydrogen_bonds_accepted": 1, "angle_from_the_leaving_atom": 93}, {"atoms": "Si2–Si4", "group": "SiH(Si)(Si)", "length_ang": 2.362, "bond_order": 0.91, "charge": -0.03, "angle_from_the_leaving_atom": 114}, {"atoms": "Si2–O16", "group": "OH₂", "length_ang": 1.898, "bond_order": 0.44, "charge": -0.75, "hydrogen_bonds_accepted": 0, "angle_from_the_leaving_atom": 92}]}, {"point": "saddle 2", "what": "Between the two ends of its descents, H40 moves from O16 to N14.", "unstable_mode_per_cm": "258i", "that_mode_mostly_changes": ["N14–H40", "O16–H40"], "free_energy_at_25_C_kJ_per_mol": {"ωB97M-V": 16.9, "PBE0-D3(BJ)": 19.0, "r²SCAN-D4": 14.5, "LC-ωPBE-D3(BJ)": 12.8, "ωB97M-V in C-PCM": 22.7}, "energy_without_thermal_terms_by_ωB97M-V_kJ_per_mol": -45.5, "centre": "Si2", "centre's_charge": 1.19, "centre's_neighbours": [{"atoms": "Si2–Si11", "group": "SiH(Si)(Si), which leaves", "length_ang": 2.356, "bond_order": 0.91, "charge": -0.03}, {"atoms": "Si2–F1", "group": "F", "length_ang": 1.68, "bond_order": 0.56, "charge": -0.57, "hydrogen_bonds_accepted": 1, "angle_from_the_leaving_atom": 122}, {"atoms": "Si2–F3", "group": "F", "length_ang": 1.737, "bond_order": 0.47, "charge": -0.65, "hydrogen_bonds_accepted": 0, "angle_from_the_leaving_atom": 93}, {"atoms": "Si2–Si4", "group": "SiH(Si)(Si)", "length_ang": 2.358, "bond_order": 0.91, "charge": -0.03, "angle_from_the_leaving_atom": 114}, {"atoms": "Si2–O16", "group": "OH₂", "length_ang": 1.881, "bond_order": 0.46, "charge": -0.77, "hydrogen_bonds_accepted": 0, "angle_from_the_leaving_atom": 91}], "other_changing_bonds": [{"atoms": "N14–H40", "length_ang": 1.414, "bond_order": 0.33}, {"atoms": "O16–H40", "length_ang": 1.12, "bond_order": 0.52}]}, {"point": "intermediate 2", "what": "an adduct", "molecules": "Si₁₀H₁₅OF₂⁻ + NH₄⁺ + 3 H₂O", "free_energy_at_25_C_kJ_per_mol": {"ωB97M-V": -23.5, "PBE0-D3(BJ)": -16.4, "r²SCAN-D4": -20.4, "LC-ωPBE-D3(BJ)": -23.9, "ωB97M-V in C-PCM": -12.7}, "energy_without_thermal_terms_by_ωB97M-V_kJ_per_mol": -100.0, "centre": "Si2", "centre's_charge": 1.21, "centre's_neighbours": [{"atoms": "Si2–Si11", "group": "SiH(Si)(Si), which leaves", "length_ang": 2.365, "bond_order": 0.89, "charge": -0.04}, {"atoms": "Si2–F1", "group": "F", "length_ang": 1.81, "bond_order": 0.41, "charge": -0.63, "hydrogen_bonds_accepted": 1, "angle_from_the_leaving_atom": 90}, {"atoms": "Si2–F3", "group": "F", "length_ang": 1.77, "bond_order": 0.43, "charge": -0.63, "hydrogen_bonds_accepted": 1, "angle_from_the_leaving_atom": 91}, {"atoms": "Si2–Si4", "group": "SiH(Si)(Si)", "length_ang": 2.357, "bond_order": 0.9, "charge": -0.02, "angle_from_the_leaving_atom": 113}, {"atoms": "Si2–O16", "group": "OH", "length_ang": 1.699, "bond_order": 0.7, "charge": -0.87, "hydrogen_bonds_accepted": 1, "angle_from_the_leaving_atom": 125}]}, {"point": "saddle 3", "what": "Between the two ends of its descents, Si2–Si11 breaks.", "unstable_mode_per_cm": "49i", "that_mode_mostly_changes": ["Si2–Si11"], "free_energy_at_25_C_kJ_per_mol": {"ωB97M-V": 4.9, "PBE0-D3(BJ)": 12.1, "r²SCAN-D4": 9.1, "LC-ωPBE-D3(BJ)": 26.0, "ωB97M-V in C-PCM": 10.4}, "energy_without_thermal_terms_by_ωB97M-V_kJ_per_mol": -65.0, "centre": "Si2", "centre's_charge": 1.62, "centre's_neighbours": [{"atoms": "Si2–Si11", "group": "SiH(Si)(Si), which leaves", "length_ang": 3.498, "bond_order": 0.1, "charge": -0.42}, {"atoms": "Si2–F1", "group": "F", "length_ang": 1.631, "bond_order": 0.6, "charge": -0.59, "hydrogen_bonds_accepted": 0, "angle_from_the_leaving_atom": 170}, {"atoms": "Si2–F3", "group": "F", "length_ang": 1.617, "bond_order": 0.62, "charge": -0.58, "hydrogen_bonds_accepted": 0, "angle_from_the_leaving_atom": 78}, {"atoms": "Si2–Si4", "group": "SiH(Si)(Si)", "length_ang": 2.327, "bond_order": 0.92, "charge": -0.07, "angle_from_the_leaving_atom": 83}, {"atoms": "Si2–O13", "group": "OH", "length_ang": 1.644, "bond_order": 0.74, "charge": -0.88, "hydrogen_bonds_accepted": 1, "angle_from_the_leaving_atom": 71}], "other_imaginary_modes_counted_as_real_per_cm": ["21i"]}, {"point": "intermediate 3", "what": "an intermediate with the bond broken and a new group on the centre", "molecules": "Si₁₀H₁₅OF₂⁻ + NH₄⁺ + 3 H₂O", "free_energy_at_25_C_kJ_per_mol": {"ωB97M-V": -4.3, "PBE0-D3(BJ)": -2.8, "r²SCAN-D4": -8.3, "LC-ωPBE-D3(BJ)": 13.7, "ωB97M-V in C-PCM": 2.2}, "energy_without_thermal_terms_by_ωB97M-V_kJ_per_mol": -67.4, "centre": "Si2", "centre's_charge": 1.65, "centre's_neighbours": [{"atoms": "Si2–Si11", "group": "SiH(Si)(Si), which leaves", "length_ang": 4.152, "bond_order": 0, "charge": -0.38}, {"atoms": "Si2–F1", "group": "F", "length_ang": 1.618, "bond_order": 0.63, "charge": -0.58, "hydrogen_bonds_accepted": 0, "angle_from_the_leaving_atom": 143}, {"atoms": "Si2–F3", "group": "F", "length_ang": 1.619, "bond_order": 0.63, "charge": -0.58, "hydrogen_bonds_accepted": 0, "angle_from_the_leaving_atom": 105}, {"atoms": "Si2–Si4", "group": "SiH(Si)(Si)", "length_ang": 2.328, "bond_order": 0.92, "charge": -0.07, "angle_from_the_leaving_atom": 80}, {"atoms": "Si2–O13", "group": "OH", "length_ang": 1.627, "bond_order": 0.77, "charge": -0.89, "hydrogen_bonds_accepted": 2, "angle_from_the_leaving_atom": 43}], "imaginary_modes_counted_as_real_per_cm": ["24i"]}, {"point": "saddle 4", "what": "Between the two ends of its descents, H32 moves from O13 to Si11.", "unstable_mode_per_cm": "663i", "that_mode_mostly_changes": ["O13–H32", "Si11–H32"], "free_energy_at_25_C_kJ_per_mol": {"ωB97M-V": 3.1, "PBE0-D3(BJ)": -0.1, "r²SCAN-D4": -11.1, "LC-ωPBE-D3(BJ)": 15.3, "ωB97M-V in C-PCM": 8.8}, "energy_without_thermal_terms_by_ωB97M-V_kJ_per_mol": -55.4, "centre": "Si2", "centre's_charge": 1.65, "centre's_neighbours": [{"atoms": "Si2–Si11", "group": "SiH(Si)(Si), which leaves", "length_ang": 4.132, "bond_order": 0, "charge": -0.25}, {"atoms": "Si2–F1", "group": "F", "length_ang": 1.624, "bond_order": 0.62, "charge": -0.58, "hydrogen_bonds_accepted": 0, "angle_from_the_leaving_atom": 143}, {"atoms": "Si2–F3", "group": "F", "length_ang": 1.624, "bond_order": 0.62, "charge": -0.59, "hydrogen_bonds_accepted": 0, "angle_from_the_leaving_atom": 106}, {"atoms": "Si2–Si4", "group": "SiH(Si)(Si)", "length_ang": 2.331, "bond_order": 0.91, "charge": -0.08, "angle_from_the_leaving_atom": 83}, {"atoms": "Si2–O13", "group": "OH", "length_ang": 1.608, "bond_order": 0.84, "charge": -0.93, "hydrogen_bonds_accepted": 2, "angle_from_the_leaving_atom": 40}], "other_changing_bonds": [{"atoms": "Si11–H32", "length_ang": 1.887, "bond_order": 0.47}, {"atoms": "O13–H32", "length_ang": 1.192, "bond_order": 0.43}]}, {"point": "the products' complex", "molecules": "Si₁₀H₁₅OF₂⁻ + NH₄⁺ + 3 H₂O", "free_energy_at_25_C_kJ_per_mol": {"ωB97M-V": -93.7, "PBE0-D3(BJ)": -77.8, "r²SCAN-D4": -94.2, "LC-ωPBE-D3(BJ)": -85.7, "ωB97M-V in C-PCM": -83.7}, "energy_without_thermal_terms_by_ωB97M-V_kJ_per_mol": -154.9, "centre": "Si2", "centre's_charge": 1.62, "centre's_neighbours": [{"atoms": "Si2–Si11", "group": "SiH₂(Si)(Si), which leaves", "length_ang": 4.212, "bond_order": 0, "charge": 0.21}, {"atoms": "Si2–F1", "group": "F", "length_ang": 1.634, "bond_order": 0.58, "charge": -0.6, "hydrogen_bonds_accepted": 0}, {"atoms": "Si2–F3", "group": "F", "length_ang": 1.637, "bond_order": 0.6, "charge": -0.6, "hydrogen_bonds_accepted": 0}, {"atoms": "Si2–Si4", "group": "SiH(Si)(Si)", "length_ang": 2.343, "bond_order": 0.88, "charge": -0.09}, {"atoms": "Si2–O16", "group": "O", "length_ang": 1.574, "bond_order": 1.0, "charge": -1.04, "hydrogen_bonds_accepted": 3}]}], "barrier": {"at_25_C_kJ_per_mol": {"ωB97M-V": 29.2, "PBE0-D3(BJ)": 38.0, "r²SCAN-D4": 32.0, "LC-ωPBE-D3(BJ)": 49.9, "ωB97M-V in C-PCM": 33.9}, "range_over_the_methods_kJ_per_mol": 20.7, "that_range_as_percent_of_ωB97M-V's_barrier": 71, "by_ωB97M-V_it_runs": "from the separate reactants to saddle 1", "its_parts_by_ωB97M-V_kJ_per_mol": {"energy_in_a_vacuum": -57.4, "the_continuum": 17.1, "zero_point_energy": 10.3, "thermal_enthalpy": -1.0, "minus_T_times_entropy": 60.1}, "the_same_rise_by_the_structures'_B3LYP-D4_kJ_per_mol": 43.1}, "rates": [{"celsius": 25, "barrier_by_ωB97M-V_kJ_per_mol": 29.2, "log10_of_the_rate_per_second_with_1_mol_per_L_of_etchant": {"ωB97M-V": 7.7, "PBE0-D3(BJ)": 6.1, "r²SCAN-D4": 7.2, "LC-ωPBE-D3(BJ)": 4.1, "ωB97M-V in C-PCM": 6.8}, "log10_of_the_dilute_rate_constant_from_the_separate_reactants_by_ωB97M-V_L_per_mol_s": 7.7}, {"celsius": 80, "barrier_by_ωB97M-V_kJ_per_mol": 40.6, "log10_of_the_rate_per_second_with_1_mol_per_L_of_etchant": {"ωB97M-V": 6.9, "PBE0-D3(BJ)": 5.6, "r²SCAN-D4": 6.4, "LC-ωPBE-D3(BJ)": 5.5, "ωB97M-V in C-PCM": 6.2}}], "net_reaction": {"about": "That bond's reaction with the neutral reagent, between separate molecules in the continuum with no explicit water, each at 1 mol/L but for water, which is pure. Against eight measured equilibria, ωB97M-V's net reactions are 28 kJ/mol (109%) too favourable for the four in which HF replaces a borate's OH, and 6 (47%) off on average for the rest.", "smiles": "F[Si]1(F)[SiH]2[SiH2][SiH]3[SiH2][SiH]([SiH2]2)[SiH2][SiH]1[SiH2]3 + O >> O[Si](F)(F)[SiH]1[SiH2][SiH]2[SiH2][SiH2][SiH2][SiH]([SiH2]2)[SiH2]1", "free_energy_at_25_C_kJ_per_mol": {"ωB97M-V": -83.0, "PBE0-D3(BJ)": -61.2, "r²SCAN-D4": -75.7, "LC-ωPBE-D3(BJ)": -68.6, "CCSD(T)": -74.5, "ωB97M-V in C-PCM": -85.5}, "energy_without_thermal_terms_by_ωB97M-V_kJ_per_mol": -106.7}, "other_saddles_or_held_points": {"about": "These are the structures' own B3LYP-D4 energies, with no thermal terms, above the reactants' complex. None is on the paths above.", "list": [{"between": ["the reactants' complex", "intermediate 2"], "is_a_saddle": true, "energy_kJ_per_mol": 11.1, "changing_bonds_ang": ["Si–O 2.24", "O–H 1.03"]}]}, "starts_in_the_search": 10536, "series": ["A bond on an edge of a ten-atom cage cut from silicon and capped with H, as on a (100) face, in which what changes is the centre's groups", "Si–Si bonds of a centre with F in cages cut from silicon, in which what changes is the site", "SiF₂–Si on an edge of a ten-atom cage cut from silicon and capped with H, as on a (100) face with each etchant"], "structures_ang": {"the separate cluster": ["F -0.947 2.317 -2.902", "Si 0.099 1.956 -1.706", "F 1.223 3.128 -1.841", "Si 1.082 -0.136 -2.120", "Si -0.638 -1.732 -2.007", "Si -1.687 -1.630 0.091", "Si -0.101 -2.027 1.776", "Si 1.587 -0.398 1.684", "Si 2.649 -0.502 -0.408", "Si 0.638 1.725 2.015", "Si -0.984 2.141 0.367", "Si -2.651 0.487 0.412", "H 1.729 -0.119 -3.462", "H -0.054 -3.086 -2.210", "H -1.624 -1.478 -3.092", "H -2.758 -2.667 0.150", "H 0.496 -3.379 1.594", "H -0.765 -1.987 3.108", "H 2.594 -0.653 2.754", "H 3.726 0.521 -0.493", "H 3.261 -1.846 -0.592", "H 1.689 2.777 1.952", "H -0.007 1.783 3.355", "H -1.562 3.508 0.496", "H -3.341 0.531 1.730", "H -3.653 0.766 -0.652"], "the reactants' complex": ["F -1.501 -1.747 2.215", "Si -1.749 -0.448 1.266", "F -3.313 -0.136 1.703", "Si -0.660 1.552 1.845", "Si -2.191 3.180 1.110", "Si -2.577 2.920 -1.197", "Si -0.537 3.188 -2.332", "Si 0.990 1.548 -1.626", "Si 1.336 1.897 0.668", "Si 0.065 -0.529 -2.203", "Si -1.937 -0.864 -1.037", "Si -3.450 0.801 -1.725", "O 0.866 -1.263 0.850", "N 1.560 -1.000 3.483", "O 3.314 -1.367 -0.368", "O 2.874 -3.974 -1.095", "O 0.443 -3.926 0.200", "H -0.469 1.638 3.321", "H -1.635 4.543 1.342", "H -3.471 3.074 1.862", "H -3.539 3.968 -1.649", "H 0.010 4.547 -2.059", "H -0.767 3.076 -3.800", "H 2.278 1.738 -2.355", "H 1.689 3.338 0.834", "H 2.464 1.105 1.214", "H -0.285 -0.456 -3.652", "H 1.007 -1.661 -2.036", "H -2.503 -2.224 -1.270", "H -4.773 0.608 -1.069", "H -3.654 0.728 -3.199", "H 1.126 -1.211 1.822", "H 0.668 -2.213 0.679", "H 0.740 -0.967 4.093", "H 2.152 -1.758 3.830", "H 2.077 -0.131 3.640", "H 2.444 -1.245 0.094", "H 3.985 -1.250 0.321", "H 2.817 -4.010 -2.062", "H 3.118 -3.037 -0.886", "H 1.269 -4.024 -0.334", "H -0.282 -4.012 -0.436"], "saddle 1": ["F -1.201 2.244 2.485", "Si -1.105 1.405 1.031", "F -2.502 2.030 0.448", "Si -1.077 -0.772 1.906", "Si 0.201 -0.574 3.868", "Si 2.321 0.294 3.333", "Si 3.376 -1.199 1.856", "Si 2.121 -1.389 -0.122", "Si 0.029 -2.268 0.484", "Si 2.076 0.745 -1.101", "Si 0.965 2.245 0.313", "Si 2.215 2.404 2.298", "O -2.929 -2.580 -3.154", "N -1.243 2.463 -2.744", "O -0.474 -1.359 -3.203", "O -1.211 0.376 -1.062", "O -3.634 -0.870 -1.129", "H -2.459 -1.240 2.219", "H 0.395 -1.912 4.497", "H -0.482 0.298 4.863", "H 3.132 0.404 4.582", "H 4.747 -0.708 1.543", "H 3.509 -2.534 2.504", "H 2.810 -2.340 -1.044", "H 0.293 -3.525 1.243", "H -0.798 -2.630 -0.693", "H 3.493 1.192 -1.236", "H 1.489 0.727 -2.465", "H 0.813 3.587 -0.320", "H 3.609 2.838 1.996", "H 1.620 3.406 3.223", "H -2.799 -3.503 -2.889", "H -2.016 -2.206 -3.243", "H -1.398 3.351 -2.261", "H -1.963 2.393 -3.467", "H -0.346 2.544 -3.228", "H -0.325 -0.779 -3.965", "H -0.613 -0.748 -2.446", "H -2.107 -0.050 -1.087", "H -1.265 1.161 -1.716", "H -3.460 -1.566 -1.811", "H -3.806 -1.355 -0.307"], "intermediate 1": ["F 1.786 1.692 -1.422", "Si 0.609 0.671 -0.850", "F -0.524 1.524 -1.901", "Si -0.757 1.067 1.036", "Si -0.462 -0.681 2.571", "Si -0.876 -2.744 1.525", "Si -3.104 -2.742 0.779", "Si -3.430 -1.014 -0.778", "Si -2.983 1.027 0.297", "Si -2.014 -1.412 -2.611", "Si 0.220 -1.399 -1.898", "Si 0.505 -3.127 -0.336", "O -0.362 4.156 -1.068", "N 3.957 -1.124 -0.933", "O 1.836 4.189 0.649", "O 1.954 -0.071 0.264", "O 2.718 1.903 1.866", "H -0.482 2.370 1.706", "H 0.904 -0.660 3.161", "H -1.430 -0.548 3.699", "H -0.694 -3.850 2.511", "H -4.023 -2.559 1.938", "H -3.427 -4.056 0.153", "H -4.851 -1.037 -1.237", "H -3.264 2.168 -0.616", "H -3.922 1.145 1.451", "H -2.371 -2.741 -3.187", "H -2.241 -0.394 -3.674", "H 1.132 -1.607 -3.062", "H 1.928 -3.245 0.083", "H 0.112 -4.434 -0.938", "H -0.505 3.272 -1.464", "H -1.189 4.355 -0.603", "H 4.315 -1.935 -0.422", "H 4.733 -0.465 -1.036", "H 3.714 -1.448 -1.873", "H 1.662 4.914 1.268", "H 1.036 4.150 0.070", "H 2.301 0.612 0.911", "H 2.816 -0.509 -0.237", "H 2.306 1.845 2.741", "H 2.366 2.739 1.464"], "saddle 2": ["F 1.714 1.732 -1.461", "Si 0.480 0.708 -0.961", "F -0.572 1.582 -2.031", "Si -0.897 1.152 0.901", "Si -0.695 -0.604 2.444", "Si -1.153 -2.652 1.385", "Si -3.370 -2.583 0.613", "Si -3.616 -0.845 -0.949", "Si -3.115 1.179 0.135", "Si -2.190 -1.286 -2.765", "Si 0.035 -1.347 -2.025", "Si 0.232 -3.085 -0.462", "O 2.764 1.379 2.082", "N 3.731 -1.234 -1.024", "O 1.639 4.432 -0.786", "O 1.771 -0.117 0.130", "O 1.942 3.973 1.908", "H -0.586 2.452 1.564", "H 0.658 -0.632 3.066", "H -1.681 -0.443 3.552", "H -1.019 -3.762 2.375", "H -4.300 -2.368 1.758", "H -3.728 -3.886 -0.016", "H -5.031 -0.817 -1.426", "H -3.350 2.327 -0.784", "H -4.065 1.328 1.276", "H -2.587 -2.600 -3.349", "H -2.374 -0.258 -3.827", "H 0.950 -1.596 -3.180", "H 1.643 -3.267 -0.025", "H -0.210 -4.378 -1.062", "H 2.455 2.322 2.033", "H 2.407 1.040 2.918", "H 3.989 -2.104 -0.552", "H 4.558 -0.631 -1.026", "H 3.525 -1.469 -1.999", "H 1.633 3.526 -1.149", "H 0.771 4.798 -1.017", "H 2.147 0.455 0.863", "H 2.641 -0.604 -0.378", "H 1.057 4.010 2.304", "H 1.795 4.172 0.950"], "intermediate 2": ["F -1.468 0.948 1.416", "Si 0.174 0.191 1.325", "F 1.740 -0.632 1.343", "Si 1.173 2.315 1.116", "Si -0.327 3.734 0.005", "Si -0.932 2.791 -2.061", "Si 1.019 2.611 -3.357", "Si 2.552 1.189 -2.288", "Si 3.103 2.121 -0.203", "Si 1.550 -0.925 -2.082", "Si -0.382 -0.782 -0.757", "Si -1.876 0.646 -1.868", "O -3.617 -0.711 1.524", "N -0.374 -3.338 2.651", "O 2.059 -3.339 1.153", "O -0.133 -0.523 2.836", "O -2.852 -3.345 1.284", "H 1.537 2.905 2.441", "H -1.540 3.989 0.832", "H 0.294 5.062 -0.276", "H -1.892 3.697 -2.761", "H 0.687 2.071 -4.707", "H 1.625 3.959 -3.553", "H 3.782 1.080 -3.129", "H 3.726 3.454 -0.448", "H 4.130 1.278 0.473", "H 1.217 -1.405 -3.456", "H 2.524 -1.897 -1.510", "H -0.982 -2.145 -0.638", "H -2.156 0.159 -3.251", "H -3.186 0.724 -1.164", "H -2.865 -0.080 1.476", "H -4.186 -0.465 0.778", "H 0.439 -3.579 2.048", "H -1.274 -3.444 2.128", "H -0.379 -3.929 3.488", "H 2.033 -2.358 1.164", "H 2.095 -3.574 0.214", "H -0.968 -0.225 3.226", "H -0.271 -2.335 2.912", "H -3.119 -2.393 1.337", "H -2.681 -3.497 0.342"], "saddle 3": ["F -1.299 -2.929 -1.013", "Si -1.138 -1.315 -1.191", "F -2.534 -0.958 -1.924", "Si -0.934 -0.425 0.949", "Si 1.041 0.822 1.236", "Si 0.845 3.157 1.059", "Si -1.171 3.895 2.001", "Si -2.952 2.894 0.845", "Si -2.938 0.656 1.528", "Si -2.656 3.023 -1.481", "Si -0.636 2.012 -2.148", "Si 0.820 3.619 -1.240", "O 0.112 -1.255 -2.257", "N 0.875 -4.693 -0.054", "O 2.240 -2.988 -1.866", "O 3.612 -2.186 0.401", "O 1.836 -3.280 2.173", "H -0.817 -1.636 1.821", "H 2.045 0.333 0.251", "H 1.547 0.445 2.590", "H 1.994 3.757 1.804", "H -1.252 3.571 3.455", "H -1.243 5.380 1.881", "H -4.240 3.502 1.301", "H -4.068 -0.117 0.940", "H -3.067 0.568 3.011", "H -3.846 2.326 -2.067", "H -2.853 4.465 -1.842", "H -0.667 2.474 -3.597", "H 0.532 5.079 -1.421", "H 2.227 3.441 -1.720", "H 0.329 -0.312 -2.449", "H 2.697 -3.229 -2.686", "H 1.538 -2.347 -2.120", "H 1.148 -4.238 0.852", "H -0.131 -4.571 -0.211", "H 1.102 -5.692 -0.033", "H 1.395 -4.216 -0.822", "H 3.174 -2.413 -0.453", "H 3.656 -1.218 0.408", "H 1.193 -2.619 2.473", "H 2.484 -2.781 1.615"], "intermediate 3": ["F -3.600 2.171 -0.436", "Si -2.839 0.752 -0.278", "F -4.007 -0.216 0.287", "Si -2.032 0.012 -2.332", "Si -2.003 -2.342 -2.428", "Si 0.090 -3.335 -2.067", "Si 1.639 -2.198 -3.413", "Si 1.956 -0.048 -2.529", "Si -0.033 1.168 -2.817", "Si 2.552 -0.228 -0.265", "Si 0.710 -1.004 0.971", "Si 0.699 -3.226 0.199", "O -1.744 0.992 0.901", "N 0.738 1.070 4.165", "O -0.316 3.431 0.890", "O -2.015 1.411 3.649", "O 1.924 2.817 2.331", "H -3.075 0.482 -3.292", "H -2.483 -2.692 -3.796", "H -3.018 -2.852 -1.463", "H -0.030 -4.748 -2.542", "H 1.162 -2.135 -4.825", "H 2.939 -2.929 -3.418", "H 2.996 0.665 -3.333", "H -0.020 2.415 -2.000", "H -0.140 1.584 -4.244", "H 3.816 -1.031 -0.234", "H 2.973 1.148 0.159", "H 1.391 -1.234 2.312", "H 1.985 -3.985 0.314", "H -0.307 -4.065 0.925", "H -0.945 0.314 0.936", "H -0.833 2.597 0.889", "H 1.023 0.105 3.959", "H -0.298 1.161 4.035", "H 1.229 1.721 3.500", "H -0.106 3.586 -0.044", "H 0.991 1.299 5.131", "H -2.034 1.261 2.679", "H -2.585 0.721 4.021", "H 1.145 3.064 1.770", "H 2.507 2.321 1.733"], "saddle 4": ["F -3.500 2.309 -0.028", "Si -2.801 0.844 -0.066", "F -4.023 -0.125 0.385", "Si -2.149 0.376 -2.254", "Si -2.193 -1.935 -2.706", "Si -0.144 -3.045 -2.444", "Si 1.476 -1.828 -3.627", "Si 1.833 0.216 -2.533", "Si -0.128 1.496 -2.717", "Si 2.471 -0.204 -0.312", "Si 0.684 -1.170 0.869", "Si 0.469 -3.260 -0.188", "O -1.651 0.824 1.057", "N 1.972 2.216 3.070", "O 0.007 3.049 1.263", "O -1.895 0.948 3.791", "O 0.647 0.151 4.429", "H -3.213 1.005 -3.091", "H -2.626 -2.068 -4.126", "H -3.252 -2.556 -1.862", "H -0.309 -4.389 -3.078", "H 1.034 -1.607 -5.034", "H 2.752 -2.598 -3.677", "H 2.893 0.979 -3.260", "H -0.055 2.702 -1.842", "H -0.231 1.983 -4.122", "H 3.732 -1.007 -0.391", "H 2.871 1.107 0.286", "H 1.339 -1.572 2.176", "H 1.707 -4.101 -0.172", "H -0.587 -4.096 0.462", "H -0.782 0.012 0.974", "H -0.594 2.274 1.170", "H 2.253 2.976 3.698", "H 1.525 1.441 3.623", "H 2.802 1.857 2.586", "H 0.332 3.217 0.365", "H 1.281 2.569 2.362", "H -1.891 0.901 2.805", "H -2.592 0.336 4.070", "H 0.829 -0.616 3.859", "H -0.294 0.389 4.232"], "the products' complex": ["F -0.439 -2.321 -1.346", "Si 0.890 -1.466 -1.766", "F 1.620 -2.538 -2.763", "Si 2.266 -1.374 0.128", "Si 2.455 0.703 1.218", "Si 0.904 1.186 2.921", "Si 0.535 -0.699 4.269", "Si -0.232 -2.464 2.926", "Si 1.572 -3.097 1.565", "Si -2.194 -1.827 1.796", "Si -2.057 0.250 0.707", "Si -1.182 1.900 2.118", "O -2.020 0.108 -3.451", "N 0.276 2.465 -1.894", "O 1.494 0.590 -4.943", "O 0.510 -0.150 -2.544", "O -2.488 2.629 -2.518", "H 3.639 -1.703 -0.360", "H 2.452 1.798 0.209", "H 3.801 0.703 1.861", "H 1.502 2.278 3.746", "H 1.796 -1.107 4.950", "H -0.466 -0.364 5.320", "H -0.578 -3.628 3.796", "H 1.232 -4.299 0.754", "H 2.693 -3.469 2.475", "H -2.608 -2.889 0.839", "H -3.262 -1.719 2.831", "H -3.398 0.633 0.184", "H -2.084 2.136 3.279", "H -1.041 3.183 1.374", "H -2.438 1.693 -2.844", "H -2.549 -0.576 -3.014", "H 0.844 3.025 -2.537", "H -1.128 0.159 -0.442", "H 0.531 2.706 -0.932", "H -0.737 2.666 -2.051", "H 1.167 0.289 -4.055", "H -1.092 -0.034 -3.117", "H 0.440 1.432 -2.074", "H -3.085 2.601 -1.755", "H 2.459 0.594 -4.860"]}, "run_times": ["search by a learned potential (OrbMol-v2) plus a model of solvation (42 atoms): 1,238 s on 32 vCPUs (AMD EPYC).", "convergence of saddles, with the descents to their ends, by B3LYP-D4 in C-PCM water, in PySCF, 5 runs (42 atoms): 2,159 to 7,337 s each on 32 vCPUs (AMD EPYC, Intel Xeon).", "relaxation of the lowest candidates by B3LYP-D4 in C-PCM water, in PySCF, 6 runs (42 atoms): 102 to 2,306 s each on 32 vCPUs (AMD EPYC, Intel Xeon).", "vibrations by B3LYP-D4 in C-PCM water, in PySCF, 29 runs (26 to 42 atoms): 917 to 2,362 s each on 32 vCPUs (AMD EPYC, Intel Xeon).", "def2-TZVPD single points in PySCF, in four functionals in SMD water, and in ωB97M-V also in C-PCM and a vacuum, 10 runs (42 atoms): 1,125 to 1,486 s each on 16 vCPUs (AMD EPYC, Intel Xeon).", "search by a learned potential (OrbMol-v2) plus a model of solvation, 3 runs (16 to 29 atoms): 50 to 433 s each on 16 vCPUs (AMD EPYC, Intel Xeon).", "relaxation of the lowest candidates by B3LYP-D4 in C-PCM water, in PySCF, 2 runs (26 to 29 atoms): 85 to 748 s each on 16 vCPUs (AMD EPYC).", "relaxation of the lowest candidates by B3LYP-D4 in C-PCM water, in PySCF, 2 runs (3 to 16 atoms): 17 to 155 s each on 4 vCPUs (AMD EPYC).", "vibrations by B3LYP-D4 in C-PCM water, in PySCF, 2 runs (3 to 16 atoms): 7 to 267 s each on 4 vCPUs (AMD EPYC).", "search by a learned potential (OrbMol-v2) plus a model of solvation (3 atoms): 10 s on 4 vCPUs (AMD EPYC).", "def2-TZVPD single points in PySCF, in four functionals in SMD water, and in ωB97M-V also in C-PCM and a vacuum, 2 runs (26 to 29 atoms): 649 to 900 s each on 8 vCPUs (AMD EPYC).", "def2-TZVPD single points in PySCF, in four functionals in SMD water, and in ωB97M-V also in C-PCM and a vacuum, 2 runs (3 to 16 atoms): 18 to 152 s each on 4 vCPUs (AMD EPYC)."]}